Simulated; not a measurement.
{"formula": "Y3Au2Al", "space_group": "P4/mmm", "property": "relaxed structure and formation energy", "method": {"name": "r²SCAN", "program": "our DFT code", "known_error": "On alloys and other crystals with few anions or none in our tests, it missed measured formation enthalpies by 0.05 eV per atom and volumes by 1.5% on average. Its competing phases and elements may have used any of our builds. Put on one zero, their energies agreed within 0.13 meV per atom in nine of ten, but about one magnetic run in fifty ended in another state."}, "notes": ["A learned potential took the relaxation's first steps, and DFT finished it. No distortion of lower symmetry was looked for, except any that an order of spins or orbitals brings, so the crystal may be unstable against one.", "The values with spin–orbit coupling rest on a further run, with no atom moved. All the others leave it out. In our tests on six compounds, our DFT code and VASP differed by 0.01 eV per atom on average in the coupling's effect on the formation energy.", "The hull is built from a list of measured and predicted phases of these elements, in the same method. Most of those were relaxed by a learned potential and then loosely by DFT, which in a few left the potential's cell as it was.", "In our tests the cohesive energies of 22 transition metals missed by 0.4 eV per atom on average, and a compound carries its elements' errors in proportion.", "The states at the Fermi level are averaged over about 0.1 eV.", "A label such as Y1 counts that element's sites, in the structure's order.", "The formation energy is relative to hcp Y (ferromagnetic in r²SCAN, unlike the real metal; the moments lower that metal by about 40 meV per Y atom), fcc Au and fcc Al.", "Our list of phases has no other structure of this formula, so none was compared."], "structure": {"cell": {"a": 3.579, "c": 10.884}, "sites": [["Y", "1a", 0, 0, 0], ["Y", "2g", 0, 0, 0.3296], ["Au", "2h", 0.5, 0.5, 0.1717], ["Al", "1d", 0.5, 0.5, 0.5]], "relaxed_in": "r²SCAN", "before_relaxation": {"source": "a calculated one from the Alexandria database", "space_group": "P4/mmm", "cell": {"a": 3.588, "c": 10.979}, "sites": [["Y", "1a", 0, 0, 0], ["Y", "2g", 0, 0, 0.3309], ["Au", "2h", 0.5, 0.5, 0.1704], ["Al", "1d", 0.5, 0.5, 0.5]]}}, "values": {"formation_energy_eV_per_atom": -0.76, "energy_above_hull_meV_per_atom": 41, "cohesive_energy_eV_per_atom": 4.56, "band_gap_eV": 0.0, "states_at_fermi_level_per_eV_per_atom": 0.48, "unenhanced_sommerfeld_coefficient_mJ_per_K2_per_mol_of_atoms": 1.14, "density_g_per_cm3": 8.19, "volume_Å3_per_atom": 23.24, "magnetic_order": "none", "formation_energy_with_spin_orbit_eV_per_atom": -0.777, "band_gap_with_spin_orbit_eV": 0.0, "states_at_fermi_level_with_spin_orbit_per_eV_per_atom": 0.49, "dimensions_of_bonding": 3, "is_polar": false, "nearest_neighbours_Å": {"Y–Au": 3.06, "Y–Al": 3.14}, "neighbours": {"Y1": "8 Au at 3.15 Å and 6 Y (4 at 3.58 and 2 at 3.59 Å)", "Y2": "4 Au at 3.06 Å, 4 Al at 3.14 Å and 5 Y (4 at 3.58 and 1 at 3.59 Å)", "Au": "8 Y (4 at 3.06 and 4 at 3.15 Å), 1 Al at 3.57 Å and 4 Au at 3.58 Å", "Al": "8 Y at 3.14 Å"}, "shortest_distances_of_other_pairs_Å": {"Al–Al": 3.58}, "lowest_mixture_of_other_formulas": [{"formula": "YAu", "space_group": "Cmcm", "share_of_atoms": 0.5, "formation_energy_eV_per_atom": -0.957, "structure_is_from": "the Materials Project"}, {"formula": "YAl2", "space_group": "Fd-3m", "share_of_atoms": 0.25, "formation_energy_eV_per_atom": -0.581, "structure_is_from": "the Materials Project"}, {"formula": "Y2Au", "space_group": "Pnma", "share_of_atoms": 0.25, "formation_energy_eV_per_atom": -0.709, "structure_is_from": "the Materials Project"}], "energy_above_that_mixture_meV_per_atom": 41}, "notes_on_the_results": {"notes": ["The relaxed crystal is itself among the listed phases, one from Alexandria.", "No lower state came from starting with parallel spins."]}, "run_times": {"relaxation_and_ground_state": ["The learned potential PET-MAD, first guess at the structure, which DFT may not use (6 atoms): 14 s on 4 vCPUs (AMD EPYC).", "Our DFT code, r²SCAN single point, 5 runs (6 atoms): from 8 s (256 k-points, light settings) to 12 s (256 k-points, spin-polarised, light settings) on 4 vCPUs, summing to 54 s.", "Our DFT code, r²SCAN relaxation (6 atoms, 288 k-points, 5 steps): 18 s on 4 vCPUs (AMD EPYC).", "Our DFT code, r²SCAN relaxation (6 atoms, 588 k-points, 4 steps): 8 s on 16 vCPUs (AMD EPYC).", "Our DFT code, r²SCAN single point with band energies (6 atoms, 324 k-points, bands at 170 k-points): 11 s on 4 vCPUs (AMD EPYC).", "Our DFT code, r²SCAN single point with density of states (6 atoms, 128 k-points, 1,024-point k-mesh for the density of states): 12 s on 4 vCPUs (Intel Xeon).", "Our DFT code, r²SCAN+SOC single point with density of states (6 atoms, 128 k-points, 1,024-point k-mesh for the density of states): 14 s on 16 vCPUs (AMD EPYC).", "Together these used 13 vCPU-minutes."]}}